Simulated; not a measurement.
{"formula": "GaSe", "space_group": "P-6m2", "property": "point defect", "of": {"defect": "I on Se's site", "site": ["Se", "2g", 0, 0, 0.3523]}, "method": {"name": "HSE06 supercell at one k-point, with the atoms held where r²SCAN+rVV10 left them after a search in PBEsol, and corrected for its size", "program": "VASP 6.6.1, with our DFT code for the band gap and the permittivities, and pydefect 0.10.1 for the correction", "known_error": "Twenty donors' levels were 0.13 eV from measured ones on average, but the eight deeper than 0.1 eV were 0.3 off and the worst 1.2."}, "notes": ["Charges from +1 to −1 were calculated, in a supercell of 56 atoms whose images lie 9.9 Å apart. There, at one mean-value k-point, away from Γ, VASP relaxed ten defect structures with PBEsol, and then, with r²SCAN+rVV10, the best at each charge that the defect held. A relaxation stops, often at its first step in the second functional, once it is predicted to gain under 4 meV more in the first or 8 meV in the second, and that gain is counted. One that runs out of steps may have up to 50 meV left. The size correction (after Kumagai and Oba) uses a static permittivity taken as 6.1 to 10.4 by axis. In our DFT code's perturbation theory with r²SCAN a polar vibration is too near zero in frequency to fix the permittivity, and that vibration is taken as real and very soft. Of two sites it is on the one that is lowest at a charge of +1, by 0.01 eV in PBEsol. Its other charges were started only there, and on another site its levels may differ.", "Only the nearest neighbours are listed, so longer bonds may be left out.", "The remaining notes are on the crystal's structure and ground state.", "The gap in r²SCAN+rVV10 is typically 20 to 30% too narrow, by our tests."], "caution": "Some of these results are doubtful; see the notes after them.", "structure": {"cell": {"a": 3.755, "c": 16.06}, "sites": [["Ga", "2g", 0, 0, 0.0757], ["Ga", "2h", "1/3", "2/3", 0.4243], ["Se", "2g", 0, 0, 0.3523], ["Se", "2i", "2/3", "1/3", 0.1478]], "relaxed_in": "r²SCAN+rVV10", "starting_structure": "a measured one from the Crystallography Open Database"}, "values": {"host_band_gap_eV": 1.84, "stable_charges": [1, 0, -1], "transition_levels": [{"charges": "+1/0", "above_valence_band_eV": 1.39, "below_conduction_band_eV": 0.45}, {"charges": "0/-1", "above_valence_band_eV": 1.45, "below_conduction_band_eV": 0.39}]}, "ground_state": {"method": "r²SCAN+rVV10", "program": "our DFT code", "energy_above_hull_meV_per_atom": 0, "magnetic_order": "none"}, "notes_on_the_results": {"notes": ["VASP then ran HSE06 on three of the defect's structures and on the perfect cell, with the atoms held. Those are the states that were stable in r²SCAN or might become so, and the hybrid hasn't tested any other charge. The valence-band top is the perfect cell's highest level, moved by r²SCAN's step from its k-point to the true top, and the gap of 1.8 eV is HSE06's by our DFT code.", "As the Fermi level rises through the gap, the defect's charge goes from +1 to 0, then −1. (+1/0) lies 1.39 eV above the valence-band top and 0.45 eV below the conduction-band bottom. (0/−1) lies 1.45 eV above the valence-band top and 0.39 eV below the conduction-band bottom.", "Counting from the valence-band top, the study from r²SCAN+rVV10's energies, in the same gap, has (+1/0) at 1.27 eV; (0/−1) at 1.31 eV.", "At a charge of +1, it has 3 Ga at 2.75 Å, where Se had 3 Ga at 2.46 Å. At a charge of 0, with one unpaired electron and 32% of the atoms' spin on one Ga, it has 2 Ga at 2.68 Å, where Se had 3 Ga at 2.46 Å (of which 1 Ga is now 3.41 Å away), and one Ga atom has moved 1.0 Å away from the defect's site. At a charge of −1, it has 2 Ga at 2.67 Å, where Se had 3 Ga at 2.46 Å (of which 1 Ga is now 3.82 Å away), and one Ga atom has moved 1.4 Å away from the defect's site.", "The charge 0 is stable by only 0.03 eV, which is within this method's error, so it may not be stable at all."]}, "run_times": {"this_property": ["Our DFT code, r²SCAN single point, 2 runs (8 atoms): 8 s (72 k-points) and 13 s (300 k-points) on 4 vCPUs (AMD EPYC).", "Our DFT code, r²SCAN single point with band energies, 3 runs (8 atoms): from 9 s (128 k-points, bands at 4 k-points) to 17 s (72 k-points, bands at 56 k-points) on 4 vCPUs (AMD EPYC), summing to 36 s.", "Our DFT code, HSE06 single point with band energies (8 atoms, 98 k-points, bands at 3 k-points): 63 s on 16 vCPUs (AMD EPYC).", "Our DFT code, r²SCAN DFPT Γ-point phonons, permittivity and Born charges with their ground state (8 atoms, 128 k-points, 432-point k-mesh for the density and further k-points of its own for the field's response): 59 s on 16 vCPUs (AMD EPYC).", "pydefect, finite-size charge corrections, 11 runs: 2 s each on 4 vCPUs, summing to 22 s.", "Its runs, timed or not, include those on the perfect crystal, and the semilocal search for the defect's structures."]}}